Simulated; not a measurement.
{"formula": "Mg2In3Bi2", "space_group": "C2/m", "property": "Bader charges", "method": {"name": "r²SCAN+rVV10, with Bader's analysis of the density", "program": "our DFT code", "known_error": "In our tests on over 100 crystals, our DFT code's and VASP's mean charges of an element differed by 0.01 e in the median, and by about 0.3 e at most, in perchlorates, where our DFT code's match a calculation with all the electrons."}, "notes": ["Sites are numbered by element in the order of the structure's list, and are given only where an element's atoms differ by 0.05 e or more.", "A Bader charge is not an oxidation state: in a salt it's usually smaller, and in an alloy it also counts how the atoms share the space.", "Our own script averages the atoms' charges, and gives any maximum of the density on a bond between two like atoms of a non-metal or metalloid to those atoms.", "Electrons between the atoms, as in an electride, count as an atom's unless the density has a maximum there.", "The values leave out spin–orbit coupling."], "values": {"mean_charges_e": {"Mg": 1.45, "In": -0.26, "Bi": -1.05}, "charges_of_unlike_sites_e": {"In1": -0.22, "In2": -0.28}, "mean_basin_volumes_Å3": {"Mg": 8.7, "In": 29.9, "Bi": 40.4}}, "structure": {"cell": {"a": 12.187, "b": 4.465, "c": 6.993, "beta": 99.66}, "sites": [["Mg", "4i", 0.1385, 0, 0.4177], ["In", "2a", 0, 0, 0], ["In", "4i", 0.3107, 0, 0.8496], ["Bi", "4i", 0.387, 0, 0.3002]], "relaxed_in": "r²SCAN+rVV10", "starting_structure": "a calculated one from the Alexandria database"}, "ground_state": {"method": "r²SCAN+rVV10", "program": "our DFT code", "energy_above_hull_meV_per_atom": 115, "magnetic_order": "none"}, "run_times": {"this_property": ["Our DFT code, r²SCAN+rVV10 single point with Bader charges (7 atoms, 560 k-points): 15 s on 16 vCPUs (AMD EPYC)."]}}